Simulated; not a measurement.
{"formula": "Ag6ZnIn3", "space_group": "P2_1/m", "property": "electric field gradients and quadrupole couplings", "method": {"name": "r²SCAN", "program": "dft", "known_error": "In our tests on 74 crystals, 83 quadrupole couplings of various elements lay typically 10% from the measured ones, and within 25% four times in five, though small ones can be far off."}, "notes": ["The gradients are for atoms at rest. Vzz is the tensor's principal value of largest size. A coupling is the size of eQVzz/h, for the isotope's tabulated quadrupole moment Q (Stone, IAEA, INDC(NDS)-0833, 2021). A site's number counts its element's sites in the structure's order.", "Spin–orbit coupling is left out, which can move the gradients at and beside In. In our tests it moved some heavy elements' by next to nothing, and Bi's in Bi₂Se₃ by over half."], "caution": "Some of these results are doubtful; see the notes after them.", "structure": {"cell": {"a": 8.049, "b": 4.702, "c": 10.485, "beta": 110.57}, "sites": [["Ag", "2e", 0.0024, 0.25, 0.1696], ["Ag", "2e", 0.2257, 0.25, 0.4706], ["Ag", "2e", 0.3997, 0.25, 0.2805], ["Ag", "2e", 0.6045, 0.25, 0.0692], ["Ag", "2e", 0.7979, 0.25, 0.8602], ["Ag", "2e", 0.9753, 0.25, 0.6655], ["Zn", "2e", 0.5992, 0.25, 0.5638], ["In", "2e", 0.1947, 0.25, 0.9728], ["In", "2e", 0.4155, 0.25, 0.7703], ["In", "2e", 0.8254, 0.25, 0.3733]], "relaxed_in": "r²SCAN", "starting_structure": "a calculated one from the Alexandria database"}, "values": {"sites": {"Ag1": {"Vzz_1e21_V_per_m2": -1.16, "asymmetry": 0.94}, "Ag2": {"Vzz_1e21_V_per_m2": 1.03, "asymmetry": 0.2}, "Ag3": {"Vzz_1e21_V_per_m2": 1.44, "asymmetry": 0.51}, "Ag4": {"Vzz_1e21_V_per_m2": 1.3, "asymmetry": 0.2}, "Ag5": {"Vzz_1e21_V_per_m2": -1.05, "asymmetry": 0.92}, "Ag6": {"Vzz_1e21_V_per_m2": 2.85, "asymmetry": 0.32}, "Zn": {"Vzz_1e21_V_per_m2": 1.9, "asymmetry": 0.1, "isotope": "67Zn", "quadrupole_coupling_size_MHz": 5.59, "highest_NQR_line_MHz": 1.67}, "In1": {"Vzz_1e21_V_per_m2": -3.19, "asymmetry": 0.89, "Vzz_axis": "along b", "isotope": "115In", "quadrupole_coupling_size_MHz": 59.6, "highest_NQR_line_MHz": 9.27}, "In2": {"Vzz_1e21_V_per_m2": 1.82, "asymmetry": 0.91, "Vzz_axis": "at 15° to its shortest bond (to Ag)", "isotope": "115In", "quadrupole_coupling_size_MHz": 33.9, "highest_NQR_line_MHz": 5.26}, "In3": {"Vzz_1e21_V_per_m2": -3.13, "asymmetry": 1.0, "isotope": "115In", "quadrupole_coupling_size_MHz": 58.4, "highest_NQR_line_MHz": 8.9}}}, "ground_state": {"method": "r²SCAN", "program": "dft", "energy_above_hull_meV_per_atom": 27, "magnetic_order": "none"}, "notes_on_the_results": {"notes": ["At In2, a coarser mesh of k-points changes the gradient by 11%.", "At In3, a coarser mesh of k-points changes the gradient by 7%.", "By Löwdin's projections, In1's p orbital along the axis of Vzz holds 0.91 electrons, and the two across it 0.84 each on average; In2's p orbital along the axis of Vzz holds 0.83 electrons, and the two across it 0.86 each on average; In3's p orbital along the axis of Vzz holds 0.95 electrons, and the two across it 0.80 each on average. These counts move charge from anions to cations, so they compare only between sites with like neighbours, and to about 0.03 electron. In our tests an imbalance of under 0.2 electron followed the gradient poorly.", "At Ag1, Ag2, Ag3, Ag4, Ag5, Ag6 and Zn, a coarser mesh of k-points may change the gradient by up to a quarter, or by 0.04 × 10²¹ V/m² where it is small.", "Where the asymmetry is near 1, Vzz's sign and axis say little."]}, "run_times": {"this_property": ["r²SCAN single point with electric field gradients, 2 runs (20 atoms): 35 s (240 k-points) and 82 s (528 k-points) on 16 vCPUs (Intel Xeon).", "r²SCAN single point (20 atoms, 240 k-points): 26 s on 16 vCPUs (AMD EPYC).", "Together these used 38 vCPU-minutes."]}}